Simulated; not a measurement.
{"formula": "SrRh4Sb2", "space_group": "P4_2/mnm", "property": "electric field gradients and quadrupole couplings", "method": {"name": "r²SCAN", "program": "dft", "known_error": "In our tests on 74 crystals, 83 quadrupole couplings of various elements lay typically 10% from the measured ones, and within 25% four times in five, though small ones can be far off."}, "notes": ["The gradients are for atoms at rest. Vzz is the tensor's principal value of largest size. A coupling is the size of eQVzz/h, for the isotope's tabulated quadrupole moment Q (Stone, IAEA, INDC(NDS)-0833, 2021).", "Spin–orbit coupling is left out, which can move the gradients at and beside Sb. In our tests it moved some heavy elements' by next to nothing, and Bi's in Bi₂Se₃ by over half."], "caution": "Some of these results are doubtful; see the notes after them.", "values": {"sites": {"Sr": {"Vzz_1e21_V_per_m2": -3.46, "asymmetry": 0.35, "isotope": "87Sr", "quadrupole_coupling_size_MHz": 25.5, "highest_NQR_line_MHz": 4.21}, "Rh": {"Vzz_1e21_V_per_m2": -2.16, "asymmetry": 0.87}, "Sb": {"Vzz_1e21_V_per_m2": 5.27, "asymmetry": 0.67, "Vzz_axis": "at right angles to c", "isotope": "121Sb", "quadrupole_coupling_size_MHz": 69.2, "highest_NQR_line_MHz": 19.4}}}, "structure": {"cell": {"a": 8.116, "c": 4.033}, "sites": [["Sr", "2a", 0, 0, 0], ["Rh", "8i", 0.1519, 0.5765, 0], ["Sb", "4f", 0.2724, 0.2724, 0]], "relaxed_in": "r²SCAN", "starting_structure": "a calculated one from the Alexandria database"}, "ground_state": {"method": "r²SCAN", "program": "dft", "energy_above_hull_meV_per_atom": 26, "magnetic_order": "none"}, "notes_on_the_results": {"notes": ["By Löwdin's projections, Sb's p orbital along the axis of Vzz holds 1.13 electrons, and the two across it 1.11 each on average. These counts move charge from anions to cations, so they compare only between sites with like neighbours, and to about 0.03 electron. In our tests an imbalance of under 0.2 electron followed the gradient poorly.", "At Sr and Rh, a coarser mesh of k-points may change the gradient by up to a quarter, or by 0.04 × 10²¹ V/m² where it is small.", "Where the asymmetry is near 1, Vzz's sign and axis say little."]}, "run_times": {"this_property": ["r²SCAN single point with electric field gradients (14 atoms, 704 k-points): 21 s on 16 vCPUs (AMD EPYC).", "r²SCAN single point with electric field gradients (14 atoms, 350 k-points): 30 s on 4 vCPUs (AMD EPYC).", "r²SCAN single point (14 atoms, 350 k-points): 45 s on 4 vCPUs (AMD EPYC).", "Together these used 11 vCPU-minutes."]}}